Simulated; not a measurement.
{"formula": "CaPt3Ga6", "space_group": "P2_1/m", "property": "electric field gradients and quadrupole couplings", "method": {"name": "r²SCAN", "program": "dft", "known_error": "These runs use's own PAW data, which differ from the ground state's."}, "notes": ["The gradients are for atoms at rest. Vzz is the tensor's principal value of largest size. A coupling is the size of eQVzz/h, for the isotope's tabulated quadrupole moment Q (Stone, IAEA, INDC(NDS)-0833, 2021). A site's number counts its element's sites in the structure's order.", "Spin–orbit coupling is left out, which can move the gradients at and beside Pt. In our tests it moved some heavy elements' by next to nothing, and Bi's in Bi₂Se₃ by over half."], "caution": "Some of these results are doubtful; see the notes after them.", "structure": {"cell": {"a": 8.78, "b": 4.263, "c": 9.548, "beta": 93.12}, "sites": [["Ca", "2e", 0.0508, 0.25, 0.3017], ["Pt", "2e", 0.1737, 0.25, 0.8868], ["Pt", "2e", 0.3934, 0.25, 0.1566], ["Pt", "2e", 0.7216, 0.25, 0.4873], ["Ga", "2e", 0.1871, 0.25, 0.6185], ["Ga", "2e", 0.4285, 0.25, 0.426], ["Ga", "2e", 0.4627, 0.25, 0.9051], ["Ga", "2e", 0.6904, 0.25, 0.2174], ["Ga", "2e", 0.7114, 0.25, 0.7483], ["Ga", "2e", 0.8964, 0.25, 0.9722]], "relaxed_in": "r²SCAN", "starting_structure": "a calculated one from the Alexandria database"}, "values": {"sites": {"Ca": {"Vzz_1e21_V_per_m2": 1.0, "asymmetry": 0.03, "isotope": "43Ca", "quadrupole_coupling_size_MHz": 0.987, "highest_NQR_line_MHz": 0.212}, "Pt1": {"Vzz_1e21_V_per_m2": 11.5, "asymmetry": 0.33, "Vzz_axis": "at 58° to its shortest bond (to Ga)"}, "Pt2": {"Vzz_1e21_V_per_m2": 13.4, "asymmetry": 0.02, "Vzz_axis": "at 69° to its shortest bond (to Ga)"}, "Pt3": {"Vzz_1e21_V_per_m2": 6.18, "asymmetry": 0.88, "Vzz_axis": "towards a neighbouring Ga"}, "Ga1": {"Vzz_1e21_V_per_m2": 12.7, "asymmetry": 0.25, "isotope": "69Ga", "quadrupole_coupling_size_MHz": 52.6, "highest_NQR_line_MHz": 26.6}, "Ga2": {"Vzz_1e21_V_per_m2": -1.42, "asymmetry": 0.18, "isotope": "69Ga", "quadrupole_coupling_size_MHz": 5.89, "highest_NQR_line_MHz": 2.96}, "Ga3": {"Vzz_1e21_V_per_m2": 7.44, "asymmetry": 0.77, "isotope": "69Ga", "quadrupole_coupling_size_MHz": 30.8, "highest_NQR_line_MHz": 16.8}, "Ga4": {"Vzz_1e21_V_per_m2": 1.53, "asymmetry": 0.03, "isotope": "69Ga", "quadrupole_coupling_size_MHz": 6.34, "highest_NQR_line_MHz": 3.17}, "Ga5": {"Vzz_1e21_V_per_m2": 8.21, "asymmetry": 0.21, "isotope": "69Ga", "quadrupole_coupling_size_MHz": 33.9, "highest_NQR_line_MHz": 17.1}, "Ga6": {"Vzz_1e21_V_per_m2": 5.44, "asymmetry": 0.32, "isotope": "69Ga", "quadrupole_coupling_size_MHz": 22.5, "highest_NQR_line_MHz": 11.4}}}, "ground_state": {"method": "r²SCAN", "program": "dft", "energy_above_hull_meV_per_atom": 49, "magnetic_order": "none"}, "notes_on_the_results": {"notes": ["At Pt3, a coarser mesh of k-points changes the gradient by 6%.", "By Löwdin's projections in the DFT code, Pt1's d orbitals hold 8.98 electrons, and dxy + dx²−y² − (dxz + dyz)/2 − dz² is −0.06, with z along the axis of Vzz; Pt2's d orbitals hold 8.98 electrons, and dxy + dx²−y² − (dxz + dyz)/2 − dz² is −0.06, with z along the axis of Vzz; Pt3's d orbitals hold 8.97 electrons, and dxy + dx²−y² − (dxz + dyz)/2 − dz² is −0.05, with z along the axis of Vzz. These counts move charge from anions to cations, so they compare only between sites with like neighbours, and to about 0.03 electron. A positive imbalance makes Vzz more positive, but uneven p orbitals, which aren't counted, often outweigh it.", "The gradient at Pt1, Pt2 and Pt3 is what is left of large parts that cancel.", "At Ca, Ga1, Ga2, Ga3, Ga4, Ga5 and Ga6, a coarser mesh of k-points may change the gradient by up to a quarter, or by 0.04 × 10²¹ V/m² where it is small.", "We haven't compared a gradient at Pt1, Pt2 and Pt3 with measurement, so the known error doesn't cover it.", "Where the asymmetry is near 1, Vzz's sign and axis say little."]}, "run_times": {"this_property": ["r²SCAN single point with electric field gradients (20 atoms, 550 k-points): 1.8 min on 16 vCPUs (Intel Xeon).", "r²SCAN single point with electric field gradients on a coarser k-mesh as a check (20 atoms, 252 k-points): 2.8 min on 4 vCPUs (Intel Xeon).", "r²SCAN single point (20 atoms, 252 k-points): 27 s on 16 vCPUs (AMD EPYC).", "Together these used 47 vCPU-minutes."]}}